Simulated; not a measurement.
{"formula": "Ni3Zn5", "space_group": "I4/mmm", "property": "relaxed structure and formation energy", "method": {"name": "r²SCAN", "program": "dft", "known_error": "On alloys and other crystals with few anions or none in our tests, it missed measured formation enthalpies by 0.05 eV per atom and volumes by 1.5% on average. Its competing phases and elements may have used any of our builds. Put on one zero, their energies agreed within 0.13 meV per atom in nine of ten, but about one magnetic run in fifty ended in another state."}, "notes": ["A learned potential took the relaxation's first steps, and DFT finished it. No distortion of lower symmetry was looked for, except any that an order of spins or orbitals brings, so the crystal may be unstable against one.", "The hull is built from a list of measured and predicted phases of these elements, in the same method. Most of those were relaxed by a learned potential and then loosely by DFT, which in a few left the potential's cell as it was.", "In our tests the cohesive energies of 22 transition metals missed by 0.4 eV per atom on average, and a compound carries its elements' errors in proportion.", "The states at the Fermi level are averaged over about 0.1 eV.", "A label such as Ni1 counts that element's sites, in the structure's order.", "The formation energy is relative to ferromagnetic fcc Ni and hcp Zn.", "Our list of phases has no other structure of this formula, so none was compared."], "values": {"formation_energy_eV_per_atom": -0.206, "energy_above_hull_meV_per_atom": 23, "cohesive_energy_eV_per_atom": 2.87, "band_gap_eV": 0.0, "states_at_fermi_level_per_eV_per_atom": 0.35, "unenhanced_sommerfeld_coefficient_mJ_per_K2_per_mol_of_atoms": 0.83, "density_g_per_cm3": 8.63, "volume_Å3_per_atom": 12.1, "magnetic_order": "none", "dimensions_of_bonding": 3, "is_polar": false, "nearest_neighbours_Å": {"Ni–Zn": 2.48, "Zn–Zn": 2.62}, "neighbours": {"Ni1": "12 Zn at 2.62 Å [cuboctahedron]", "Ni2": "8 Zn (4 at 2.48 and 4 at 2.51 Å) and 4 Ni at 2.62 Å [cuboctahedron]", "Zn1": "8 Zn at 2.62 Å and 4 Ni at 2.62 Å [cuboctahedron]", "Zn2": "6 Ni (2 at 2.48, 2 at 2.51 and 2 at 2.62 Å) and 6 Zn at 2.62 Å [cuboctahedron]"}, "lowest_mixture_of_other_formulas": [{"formula": "NiZn", "space_group": "P4/mmm", "share_of_atoms": 0.534, "formation_energy_eV_per_atom": -0.254, "structure_is_from": "the Materials Project"}, {"formula": "Ni16Zn53", "space_group": "Cmce", "share_of_atoms": 0.466, "formation_energy_eV_per_atom": -0.201, "structure_is_from": "the Materials Project"}], "energy_above_that_mixture_meV_per_atom": 23}, "structure": {"cell": {"a": 3.707, "c": 14.089}, "sites": [["Ni", "2a", 0, 0, 0], ["Ni", "4e", 0, 0, 0.2481], ["Zn", "2b", 0, 0, 0.5], ["Zn", "8g", 0, 0.5, 0.1314]], "relaxed_in": "r²SCAN", "before_relaxation": {"source": "a calculated one from the Alexandria database", "space_group": "I4/mmm", "cell": {"a": 3.741, "c": 14.495}, "sites": [["Ni", "2a", 0, 0, 0], ["Ni", "4e", 0, 0, 0.2482], ["Zn", "2b", 0, 0, 0.5], ["Zn", "8g", 0, 0.5, 0.1316]]}}, "notes_on_the_results": {"notes": ["The relaxed crystal is itself among the listed phases, one from Alexandria.", "No lower state came from starting with parallel spins."]}, "run_times": {"relaxation_and_ground_state": ["The learned potential PET-OMat, first guess at the structure, which DFT may not use (8 atoms): 8 s on 4 vCPUs (AMD EPYC).", "r²SCAN single point, 5 runs (8 atoms): from 7 s (400 k-points, light settings) to 13 s (1,125 k-points) on 4 vCPUs (AMD EPYC), summing to 54 s.", "r²SCAN relaxation (8 atoms, 400 k-points, 6 steps): 17 s on 4 vCPUs (AMD EPYC).", "r²SCAN single point with band energies (8 atoms, 512 k-points, bands at 223 k-points): 23 s on 4 vCPUs (AMD EPYC).", "Together these used 6.8 vCPU-minutes."]}}